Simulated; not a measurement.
{"formula": "C20S2F14", "space_group": "C2/m", "property": "Bader charges", "method": {"name": "r²SCAN+rVV10, with Bader's analysis of the density", "program": "our DFT code", "known_error": "In our tests on over 100 crystals, our DFT code's and VASP's mean charges of an element differed by 0.01 e in the median, and by about 0.3 e at most, in perchlorates, where our DFT code's match a calculation with all the electrons."}, "notes": ["Sites are numbered by element in the order of the structure's list, and are given only where an element's atoms differ by 0.05 e or more.", "A Bader charge is not an oxidation state: in a salt it's usually smaller, and in an alloy it also counts how the atoms share the space.", "Our own script averages the atoms' charges, and gives any maximum of the density on a bond between two like atoms of a non-metal or metalloid to those atoms.", "The remaining notes are on the crystal's structure and ground state.", "In a crystal of molecules, the gap in r²SCAN+rVV10 was typically 35 to 45% narrower than by G₀W₀ in our tests."], "values": {"mean_charges_e": {"C": 0.43, "S": 0.34, "F": -0.67}, "charges_of_unlike_sites_e": {"C1": 0.07, "C2": 0.08, "C3": 0.62, "C4": 0.6, "C5": 0.09, "C6": -0.15, "C7": 0.58, "C8": 1.96, "C9": -0.14, "C10": 0.6}, "mean_basin_volumes_Å3": {"C": 8.1, "S": 22.2, "F": 14.9}}, "structure": {"cell": {"a": 7.717, "b": 6.298, "c": 17.525, "beta": 97.94}, "sites": [["C", "4i", 0.0123, 0, 0.1637], ["C", "4i", 0.0128, 0, 0.9195], ["C", "4i", 0.0467, 0, 0.7047], ["C", "4i", 0.106, 0, 0.7828], ["C", "4i", 0.1314, 0, 0.3247], ["C", "4i", 0.1503, 0, 0.0517], ["C", "4i", 0.1625, 0, 0.9738], ["C", "4i", 0.1811, 0, 0.4111], ["C", "4i", 0.1917, 0, 0.1933], ["C", "4i", 0.2494, 0, 0.2719], ["S", "4i", 0.33, 0, 0.1231], ["F", "4i", 0.1656, 0, 0.6564], ["F", "4i", 0.2789, 0, 0.8045], ["F", "4i", 0.3231, 0, 0.9528], ["F", "4i", 0.3535, 0, 0.4323], ["F", "4i", 0.4223, 0, 0.2941], ["F", "8j", 0.1148, 0.172, 0.4418]], "relaxed_in": "r²SCAN+rVV10", "starting_structure": "a measured one from the Crystallography Open Database"}, "ground_state": {"method": "r²SCAN+rVV10", "program": "our DFT code", "energy_above_hull_meV_per_atom": 222, "magnetic_order": "none"}, "run_times": {"this_property": ["Our DFT code, r²SCAN+rVV10 single point with Bader charges (36 atoms, 100 k-points): 12 s on 16 vCPUs (AMD EPYC)."]}}